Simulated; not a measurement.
{"formula": "Rb2PmPuO6", "space_group": "Fm-3m", "property": "band gap", "method": {"name": "HSE06, without phonons or spin–orbit coupling", "program": "our DFT code", "known_error": "We have no test on such magnets, and in our tests on four magnetic dioxides of actinides HSE06 missed the measured gap by 0.3 eV on average."}, "notes": ["Whether the gap is direct is judged in the zone of the magnetic cell, which is twice as large as the crystal's primitive cell and folds its bands.", "Real 4f levels can lie within the gap, and absorb light below it.", "Spin–orbit coupling, which is left out, splits a partly filled f shell, and may change this gap markedly.", "The remaining notes are on the crystal's structure and ground state.", "Pm is calculated as trivalent, with its 4f electrons held in the core, so their moment and levels are left out. Its PAW file is pslibrary's, regenerated with an added f projector that was set by agreement with VASP.", "A partly filled 5f shell has several states in r²SCAN, and a calculation can end in one that is up to 0.1 eV per atom above the lowest, with another gap and another ranking of the magnetic orders.", "r²SCAN puts the filled 5f levels of plutonium too high and the empty ones too low, so the real gap may be much wider than r²SCAN's, as it was by 1.5 to 2 eV in our tests of three dioxides.", "The ground state's values with spin–orbit coupling are our DFT code's without it, plus the changes that VASP finds in r²SCAN, since our DFT code can't add it with our PAW files that hold 4f electrons in the core.", "r²SCAN can choose the wrong magnetic order, or give one to a crystal that really has none."], "caution": "The crystal's structure or ground state is in some doubt; see the notes after the results.", "values": {"band_gap_eV": 3.21, "gap_type": "indirect, but nearly direct", "least_direct_gap_eV": 3.23, "band_gap_with_spin_orbit_eV": null}, "structure": {"cell": {"a": 8.706}, "sites": [["Rb", "8c", 0.25, 0.25, 0.25], ["Pm", "4a", 0, 0, 0], ["Pu", "4b", 0.5, 0.5, 0.5], ["O", "24e", 0.2693, 0, 0]], "relaxed_in": "r²SCAN", "starting_structure": "a calculated one from the Alexandria database"}, "ground_state": {"method": "r²SCAN", "program": "our DFT code", "energy_above_hull_meV_per_atom": 0, "band_gap_eV": 2.13, "band_gap_with_spin_orbit_eV": 1.61, "magnetic_order_without_4f_moments": "antiferromagnetic"}, "notes_on_the_results": {"notes": ["HSE06 with spin–orbit coupling isn't set up here for magnets. The change that the coupling makes in VASP's r²SCAN would leave a gap of 2.69 eV, but what it does to this partly filled shell there needn't hold in HSE06.", "The remaining notes are on the crystal's structure and ground state.", "The ground state's moments on plutonium are the spins alone, without the orbital moments that spin–orbit coupling brings. The real moments on plutonium, and their order, may be quite different, or they may vanish.", "The ground state's band edges weren't searched for again with spin–orbit coupling, so its gap with that may be too wide."]}, "run_times": {"this_property": ["Our DFT code, HSE06 single point with band energies, 2 runs (20 atoms, 25 k-points, bands at 7 k-points, spin-polarised): 6.5 to 6.7 min each on 16 vCPUs (Intel Xeon).", "Our DFT code, PBEsol+U single point, 2 runs (20 atoms, 16 k-points, spin-polarised): 14 to 15 s each on 4 vCPUs (Intel Xeon).", "Our DFT code, PBEsol+U search for the lowest filling of the orbitals (20 atoms, 16 k-points, spin-polarised, light settings): 30 s on 4 vCPUs (Intel Xeon).", "Together these used 3.6 vCPU-hours."]}}